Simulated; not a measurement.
{"formula": "Na2U2SiO8F2", "space_group": "I4_1/amd", "property": "electric field gradients and quadrupole couplings", "method": {"name": "r²SCAN", "program": "dft", "known_error": "In our tests on 74 crystals, 83 quadrupole couplings of various elements lay typically 10% from the measured ones, and within 25% four times in five, though small ones can be far off."}, "notes": ["The gradients are for atoms at rest. Vzz is the tensor's principal value of largest size. A coupling is the size of eQVzz/h, for the isotope's tabulated quadrupole moment Q (Stone, IAEA, INDC(NDS)-0833, 2021). A site's number counts its element's sites in the structure's order. The gradients are calculated with harder PAW data than usual, which can change the gradients at elements other than U by about a tenth.", "Spin–orbit coupling is left out, which can move the gradients at and beside U. In our tests it moved some heavy elements' by next to nothing, and Bi's in Bi₂Se₃ by over half.", "The remaining notes are on the crystal's structure and ground state.", "Where empty 5f levels set the gap, that in r²SCAN can be far narrower than a hybrid functional's, and we haven't tested it against measurement.", "With spin–orbit coupling a gap in r²SCAN is usually too narrow, so it needn't be nearer the real one than the gap without."], "caution": "Some of these results are doubtful; see the notes after them.", "values": {"sites": {"Na": {"Vzz_1e21_V_per_m2": -1.36, "asymmetry": 0.07, "isotope": "23Na", "quadrupole_coupling_size_MHz": 3.42, "highest_NQR_line_MHz": 1.71}, "U": {"Vzz_1e21_V_per_m2": 92.1, "asymmetry": 0.26, "Vzz_axis": "at right angles to c (towards a neighbouring O)"}, "Si": {"Vzz_1e21_V_per_m2": -2.27, "asymmetry": 0.0}, "O1": {"Vzz_1e21_V_per_m2": 1.38, "asymmetry": 0.17, "isotope": "17O", "quadrupole_coupling_size_MHz": 0.851, "highest_NQR_line_MHz": 0.254}, "O2": {"Vzz_1e21_V_per_m2": 4.53, "asymmetry": 0.81, "isotope": "17O", "quadrupole_coupling_size_MHz": 2.8, "highest_NQR_line_MHz": 0.765}, "F": {"Vzz_1e21_V_per_m2": 2.82, "asymmetry": 0.27}}}, "structure": {"origin_choice": 2, "cell": {"a": 6.96, "c": 18.433}, "sites": [["Na", "8c", 0, 0, 0], ["U", "8e", 0, 0.25, 0.2014], ["Si", "4b", 0, 0.25, 0.375], ["O", "16h", 0, 0.0108, 0.7971], ["O", "16h", 0, 0.0732, 0.4324], ["F", "8e", 0, 0.25, 0.0815]], "relaxed_in": "r²SCAN", "starting_structure": "a measured one from the Crystallography Open Database"}, "ground_state": {"method": "r²SCAN", "program": "dft", "energy_above_hull_meV_per_atom": 0, "magnetic_order": "none"}, "notes_on_the_results": {"notes": ["Where the asymmetry is near 1, Vzz's sign and axis say little."]}, "run_times": {"this_property": ["r²SCAN single point with electric field gradients (30 atoms, 100 k-points, 800 eV cutoff): 54 s on 16 vCPUs (AMD EPYC)."]}}